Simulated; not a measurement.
{"formula": "InHfF6", "space_group": "Fm-3m", "property": "a calculation that gave no result", "of": {"calculation": "magnetocrystalline anisotropy", "settings": {"functional": "r2SCAN", "self-consistent": true}}, "method": {"name": "magnetocrystalline anisotropy, for the crystal as relaxed in r²SCAN", "program": "dft"}, "notes": ["The remaining notes are on the crystal's structure and ground state.", "r²SCAN can choose the wrong magnetic order, or give one to a crystal that really has none."], "caution": "The crystal's structure or ground state is in some doubt; see the notes after the results.", "structure": {"cell": {"a": 8.618}, "sites": [["In", "4a", 0, 0, 0], ["Hf", "4b", 0.5, 0.5, 0.5], ["F", "24e", 0.2675, 0, 0]], "relaxed_in": "r²SCAN", "starting_structure": "a calculated one from the Alexandria database"}, "ground_state": {"method": "r²SCAN", "program": "dft", "energy_above_hull_meV_per_atom": 166, "magnetic_order": "antiferromagnetic"}, "notes_on_the_results": {"notes": ["The anisotropy is not settled, since in a self-consistent run the spins turn away from a direction that was to be compared, as no symmetry holds them to it. Second variation alone doesn't have that trouble. The finest k-mesh has 49 points, with a smearing of 0.05 eV.", "The remaining notes are on the crystal's structure and ground state.", "Where a spin is spread over several atoms, as here, the gap in r²SCAN was typically about half of HSE06's in our tests."]}, "run_times": {"this_calculation": ["r²SCAN single point with force-theorem magnetic anisotropy, stopped by an error (16 atoms, 49 k-points, spin-polarised): 24 s on 16 vCPUs (AMD EPYC).", "r²SCAN single point (16 atoms, 49 k-points, spin-polarised): 13 s on 4 vCPUs (AMD EPYC).", "pymatgen, Ewald sums of magnetic dipoles: 1 s on 4 vCPUs (AMD EPYC).", "r²SCAN+SOC single point (16 atoms, 49 k-points): 44 s on 16 vCPUs (AMD EPYC).", "Together these used 19 vCPU-minutes."]}}